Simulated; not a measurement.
{"formula": "VP3O9", "space_group": "P2_12_12_1", "property": "magnetic ground state among collinear orders", "method": {"name": "r²SCAN+U (U = 1 eV on V)", "program": "dft", "known_error": "On oxides and halides with a U in our tests, it told rightly whether a magnet has a net moment or is an antiferromagnet in 158 of 184, missed measured ordered moments by 0.3 μB on average, and gave an order to 10 of 11 that really have none. Its competing phases and elements may have used any of our builds. Put on one zero, their energies agreed within 0.13 meV per atom in nine of ten, but about one magnetic run in fifty ended in another state."}, "notes": ["The moments are spins alone, and a site's is that within a sphere whose radius is about 0.4 of its atom's shortest bond.", "In our tests on oxides, the gap in r²SCAN with a U missed measured ones by 0.5 eV on average, and was about as often too wide as too narrow."], "caution": "Some of these results are doubtful; see the notes after them.", "structure": {"cell": {"a": 8.414, "b": 8.397, "c": 9.086}, "sites": [["V", "4a", 0.154, 0.125, 0.1106], ["P", "4a", 0.0226, 0.3178, 0.8285], ["P", "4a", 0.1891, 0.468, 0.301], ["P", "4a", 0.1984, 0.8166, 0.9173], ["O", "4a", 0.0398, 0.7647, 0.8295], ["O", "4a", 0.0752, 0.5953, 0.3433], ["O", "4a", 0.1077, 0.1826, 0.9003], ["O", "4a", 0.1124, 0.8878, 0.586], ["O", "4a", 0.1416, 0.4522, 0.7778], ["O", "4a", 0.1538, 0.8841, 0.0623], ["O", "4a", 0.159, 0.366, 0.1693], ["O", "4a", 0.1973, 0.0841, 0.3208], ["O", "4a", 0.2228, 0.3551, 0.4413]], "relaxed_in": "r²SCAN+U (U = 1 eV on V)", "starting_structure": "a calculated one from the Alexandria database"}, "values": {"magnetic_order": "ferromagnetic", "kind_of_order_is_decided_in_this_method": false, "net_moment_μB_per_formula_unit": 2.0, "magnetisation_T": 0.15, "site_moments_μB": {"V": 1.56}, "list_of_orders": [{"order": "parallel spins", "energy_meV_per_magnetic_atom": 0}, {"order": "spins opposed in none of the V–V pairs at 5.11 Å, all at 5.26 Å and all at 5.55 Å", "energy_meV_per_magnetic_atom": 0.1}, {"order": "spins opposed in none of the V–V pairs at 5.11 Å, half at 5.26 Å and half at 5.55 Å", "energy_meV_per_magnetic_atom": 0.1}, {"order": "spins opposed in half of the V–V pairs at 5.11 Å, all at 5.26 Å and half at 5.55 Å", "energy_meV_per_magnetic_atom": 0.3}, {"order": "spins opposed in all of the V–V pairs at 5.11 Å, all at 5.26 Å and none at 5.55 Å", "energy_meV_per_magnetic_atom": 0.5}]}, "ground_state": {"method": "r²SCAN+U", "program": "dft", "energy_above_hull_meV_per_atom": 22}, "notes_on_the_results": {"notes": ["By their coarse meshes of k-points, the list's energies can be several meV off.", "The lowest orders that were compared lie within 1 meV per magnetic atom of each other, so in this method the crystal would order only below about 10 K, if at all, unless other pairs of spins couple more strongly.", "The crystal lies 22 meV per atom above another structure of this formula, a measured one (COD 1530419) in space group Cc.", "The magnetic order is undecided, since the lowest states are too close to rank with confidence. One of them has opposed spins and no net moment, and the values are for another.", "This is the lowest state found from 12 collinear starts. The list's distances and energies, per V, are from rougher runs with fewer k-points, on the structure relaxed from parallel spins. With the full k-points, and relaxed only where that promised a gain, the best other state lies 0.1 meV per V higher. The gap depends on the order: in r²SCAN+U and on the same k-points, another state, with opposed spins and no net moment, has a gap that is 0.06 eV wider. The list leaves out further states, from +0.3 up.", "The electrons with a U may settle in several states, and this is the lowest that a search found in this cell."]}}